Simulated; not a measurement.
{"formula": "BaCa3F8", "space_group": "Pm-3m", "property": "dielectric response", "method": {"name": "r²SCAN perturbation theory, at 0 K", "program": "dft", "known_error": "In our tests against measurements, in r²SCAN, electronic permittivities of main-group and closed-shell compounds were typically 4% too high (65 crystals), and static ones under 20 were 4% off (85, mostly measured at room temperature)."}, "notes": ["The indices and the reflectance, at normal incidence, hold well below the gap and above the vibrations, and the polarisability is by Clausius and Mossotti's relation.", "Tensors have x along a and y in the plane of a and b, and a Born tensor is that of the atom at its site's listed position, with a row for each direction of the field.", "The listed frequencies are harmonic, at Γ and transverse, with each degenerate set given once. Stability away from Γ wasn't calculated.", "The remaining notes are on the crystal's structure and ground state.", "The gap of a halide in r²SCAN is typically 25 to 35% too narrow, by our tests."], "structure": {"cell": {"a": 5.643}, "sites": [["Ba", "1a", 0, 0, 0], ["Ca", "3c", 0, 0.5, 0.5], ["F", "8g", 0.2632, 0.2632, 0.2632]], "relaxed_in": "r²SCAN", "starting_structure": "a calculated one from the Alexandria database"}, "values": {"static_permittivity": 8.29, "electronic_permittivity": 2.23, "ionic_permittivity": 6.06, "refractive_index": 1.49, "principal_refractive_indices": [1.493, 1.493, 1.493], "birefringence": 0.0, "reflectance_below_the_gap": 0.039, "electronic_polarisability_Å3_per_formula_unit": 12.5, "static_permittivity_tensor": [[8.29, 0, 0], [0, 8.29, 0], [0, 0, 8.29]], "electronic_permittivity_tensor": [[2.23, 0, 0], [0, 2.23, 0], [0, 0, 2.23]], "born_charges_e": [{"site": "Ba", "mean": 2.56}, {"site": "Ca", "mean": 2.37, "tensor": [[2.39, 0, 0], [0, 2.36, 0], [0, 0, 2.36]]}, {"site": "F", "mean": -1.21, "tensor": [[-1.21, -0.04, -0.04], [-0.04, -1.21, -0.04], [-0.04, -0.04, -1.21]]}], "infrared_active_frequencies_cm-1": [132, 213, 276, 330], "permittivity_that_each_adds": [0.03, 5.4, 0.52, 0.11], "other_optical_frequencies_cm-1": [80, 132, 182, 198, 202, 291, 310, 358, 401], "highest_polar_longitudinal_frequency_cm-1": 434}, "ground_state": {"method": "r²SCAN", "program": "dft", "energy_above_hull_meV_per_atom": 57, "magnetic_order": "none"}, "notes_on_the_results": {"notes": ["Of the 6.06 that the ions add to the mean permittivity, 5.40 comes from the vibration at 213 cm⁻¹ (kinetic energy 54% F and 42% Ca) and 0.52 from that at 276 cm⁻¹ (90% Ca). The polar vibrations' mean frequency, weighted by what each adds and taken over inverse squares, is 218 cm⁻¹.", "The lowest optical vibration's kinetic energy is 100% F, and the highest one's 100% F.", "The structure's symmetry forbids piezoelectricity."]}, "run_times": {"this_property": ["r²SCAN DFPT Γ-point phonons, permittivity and Born charges with their ground state (12 atoms, 54 k-points, further k-points of its own for the field's response): 43 s on 4 vCPUs (Intel Xeon)."]}}